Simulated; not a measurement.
{"title": "The residual resistivity of NiSi2 (fluorite) with Cu on sites of Si, 5.8 for each 100 of all its sites, which is 9% of its Si sites", "composition, at.%": {"Ni": 33.3, "Si": 60.9, "Cu": 5.8}, "the perfect crystal": "NiSi2 (fluorite), Fm-3m (225)", "series": ["The residual resistivity of NiSi2 (fluorite) with Cu on sites of Si", "The residual resistivity of NiSi2 (fluorite) with defects, about 6 for each 100 of all the crystal's sites", "The residual resistivity of silicides with Cu on sites of Si, about 6 for each 100 of all the crystal's sites"], "method": "The Kubo–Greenwood formula, summed by our own script on the levels and velocities of plane-wave PAW DFT in VASP 6.6.1, in r²SCAN, PBEsol and LDA, all on structures that PBEsol relaxed at 400 eV on 2×2×2 k-points. Each method has one self-consistent run on each cell, on 8 other inequivalent k-points, at 400 eV, with a Gaussian smearing of 0.1 eV and the PBE PAW datasets Si, Ni and Cu. These cells have no spin, since PBEsol, begun with parallel moments, had kept none over 0.15 μB by the end of its relaxation, though its iterations can lose weak ones. A periodic cell conducts perfectly by itself, so each one's conductivity, as a mean over directions, was summed with an added scattering rate η of 0.1 to 0.5 eV (a Lorentzian's half width), and fitted to 1/(ρ + aη) + cη. The result is the cells' mean ρ, and the extrapolation is our own. The atoms are at rest, so it leaves out phonons, as well as grain boundaries, surfaces, spin–orbit coupling and localisation beyond the cell.", "structures found by": "Three supercells of different shapes each had 69 Ni and 138 Si sites. In each, 12 random Si atoms were replaced by Cu. Each cell was shaken and relaxed on the learned potential PET-MAD, and PBEsol then relaxed its atoms and its cell. The disorder is frozen in, and wasn't annealed. We didn't calculate whether the crystal would hold so much, or would hold it in this form, so a real film may instead have other defects, clusters or a second phase.", "our tests": "We compared about 680 of our results with about 3 defects for each 100 sites, in PBEsol, with the dilute limit by another method and program, which they needn't match exactly. In hosts with ample carriers, about 530 defects with no spin gave a median of 0.99 times that limit, with four fifths between 0.78 and 1.22 times, and all between 0.3 and 2.5. Another 70 weak scatterers, whose limit is under 5 µΩ·cm, gave 0.8 to 2.3 times, and 34 that were run with spin 0.2 to 1.9. In semimetals and other hosts with few carriers, 46 gave 0.1 to 3.3 times. That leaves out the cases that we call unresolved and ten whose guests lay in another place, and no larger amount was compared. The functionals share these errors, so their spread is no bound on them.", "lab check": "This method narrowly passed its lab check on crystals. r²SCAN (or PBEsol, for three with moments) was off by a factor of 1.32 on average, where our limit for passing is 1.35, against the measured residual resistivities of 21 crystals with 2 to 26% of vacancies or solutes. It gave 0.6 to 1.3 times the measured value, but 3.5 times for one nitride whose perfect crystal is unstable. It put in the right order all ten pairs that differ only in amount, and whose measured values differ by over 20%. None had interstitials or exchanged atoms, and none was of NiAl, TiN, Ru, Mo, Rh or Ir.", "doubts": ["Some of these results are doubtful; see the notes after them."], "results": {"r²SCAN": {"the residual resistivity, in µΩ·cm": 36.3, "the same from each cell alone, µΩ·cm": [50.6, 40.6, 17.8], "the same from η of 0.2 to 0.6 eV, µΩ·cm": 40.8, "the same for the perfect crystal, which should give zero, µΩ·cm": 1.5, "states at the Fermi level, per eV and atom": 0.18, "the perfect crystal's states there": 0.26}, "PBEsol": {"the residual resistivity, in µΩ·cm": 34.6, "the same from each cell alone, µΩ·cm": [48.6, 37.5, 17.8], "the same from η of 0.2 to 0.6 eV, µΩ·cm": 39.1, "the same for the perfect crystal, which should give zero, µΩ·cm": 0.9, "states at the Fermi level, per eV and atom": 0.21, "the perfect crystal's states there": 0.31}, "LDA": {"the residual resistivity, in µΩ·cm": 34.7, "the same from each cell alone, µΩ·cm": [48.7, 36.8, 18.7], "the same from η of 0.2 to 0.6 eV, µΩ·cm": 39.1, "the same for the perfect crystal, which should give zero, µΩ·cm": 0.8, "states at the Fermi level, per eV and atom": 0.22, "the perfect crystal's states there": 0.31}}, "the methods' range, as % of their mean": 5, "the resistivity over the number of defects for each 100 of all the sites, µΩ·cm": {"r²SCAN": 6.3, "PBEsol": 6.0, "LDA": 6.0}, "each element's rough share of the states at the Fermi level within the atoms' spheres, in r²SCAN, %": {"Ni": 60, "Si": 30, "Cu": 10}, "the relaxed cells, in PBEsol": {"density, g/cm³": 5.2, "the perfect crystal's density, g/cm³": 4.87, "swelling over the perfect crystal with as many sites, % by volume (unsure by 0.5 points or more)": -1.4, "the largest principal strain of any cell against the perfect crystal, at equal volumes, % (unsure by up to 2 points)": 0.5, "rms move of the atoms from their sites, Å": 0.08, "shortest and typical distance from an atom of the first element to the nearest of the second, Å": {"Cu–Cu": [2.63, 3.8], "Cu–Ni": [2.38, 2.42], "Cu–Si": [2.47, 2.54], "Ni–Ni": [3.55, 3.68], "Ni–Si": [2.22, 2.28], "Si–Si": [2.59, 2.66]}}, "the first cell": {"vectors, Å": [[5.367, -8.046, 8.026], [-10.753, -8.046, -2.662], [8.087, -8.049, -10.729]], "atoms, Å": [["Si", 1.33, -14.78, -9.35], ["Si", 4.04, -12.06, -6.75], ["Si", 4.03, -12.07, -9.46], ["Si", 6.7, -9.32, -6.68], ["Si", 6.76, -9.35, -9.32], ["Si", -1.33, -14.67, -9.36], ["Si", 1.37, -17.45, -6.68], ["Si", 4.06, -14.75, -4.0], ["Si", 4.08, -14.74, -6.72], ["Si", 6.7, -12.03, -4.03], ["Si", 6.7, -12.05, -6.71], ["Si", -1.33, -17.42, -6.7], ["Si", -1.34, -17.42, -9.33], ["Si", 1.39, -14.76, -6.68], ["Si", 4.07, -17.42, -4.01], ["Si", 6.79, -14.73, -1.4], ["Si", 6.75, -14.73, -4.03], ["Si", 9.43, -12.06, -1.38], ["Si", 9.43, -12.07, -4.05], ["Si", 1.36, -17.43, -4.01], ["Si", 6.78, -17.42, -1.41], ["Si", 4.01, -6.69, -6.68], ["Si", 9.43, -14.73, -1.39], ["Si", 1.37, -20.11, -3.93], ["Si", 4.04, -17.54, -1.28], ["Si", 1.27, -9.4, -6.71], ["Si", -1.34, -14.71, -6.68], ["Si", 1.39, -12.1, -3.98], ["Si", 1.37, -12.07, -6.69], ["Si", 4.01, -9.37, -4.02], ["Si", 3.99, -9.36, -6.72], ["Si", -4.04, -14.73, -6.68], ["Si", -4.03, -14.64, -9.35], ["Si", -1.35, -11.99, -6.77], ["Si", 1.37, -14.76, -4.02], ["Si", 4.03, -12.08, -1.32], ["Si", 4.05, -12.05, -4.02], ["Si", 6.72, -9.4, -1.34], ["Si", 6.72, -9.37, -4.04], ["Si", -1.34, -14.74, -4.03], ["Si", 1.34, -17.49, -1.36], ["Si", 4.01, -14.89, 1.28], ["Si", 4.04, -14.76, -1.36], ["Si", 6.7, -12.11, 1.39], ["Si", 6.73, -12.05, -1.32], ["Si", -1.33, -17.4, -1.3], ["Si", -1.37, -17.4, -4.03], ["Si", 1.38, -14.76, -1.35], ["Si", 6.73, -14.75, 1.29], ["Si", -6.83, -11.98, -6.67], ["Si", 9.51, -12.05, 1.31], ["Si", -4.13, -9.37, -6.69], ["Si", -4.07, -12.06, -6.77], ["Si", -1.35, -9.4, -4.11], ["Si", 1.31, -6.62, -4.01], ["Si", -1.35, -12.07, -4.01], ["Si", 1.37, -9.35, -1.29], ["Si", 1.34, -9.39, -3.99], ["Si", 4.06, -6.69, -1.35], ["Si", 3.98, -6.71, -3.99], ["Si", -4.02, -12.06, -4.02], ["Si", -1.36, -14.75, -1.35], ["Si", 1.27, -11.98, 1.4], ["Si", 1.35, -12.09, -1.33], ["Si", 3.96, -9.4, 1.33], ["Si", 4.04, -9.38, -1.33], ["Si", -4.09, -14.8, -1.35], ["Si", -4.04, -14.72, -4.04], ["Si", -1.38, -12.1, -1.29], ["Si", 1.34, -14.73, 1.38], ["Si", 4.13, -12.1, 4.03], ["Si", 4.01, -12.11, 1.33], ["Si", 6.8, -9.49, 4.02], ["Si", 6.7, -9.39, 1.32], ["Si", -1.38, -14.78, 1.31], ["Si", -6.71, -9.37, -4.12], ["Si", -4.06, -9.33, -4.01], ["Si", -1.34, -6.75, -1.34], ["Si", -1.42, -6.74, -4.07], ["Si", 1.33, -4.04, -1.3], ["Si", -4.06, -12.06, -1.35], ["Si", -1.3, -9.5, 1.31], ["Si", -1.35, -9.38, -1.38], ["Si", 1.35, -6.7, 1.42], ["Si", 1.32, -6.71, -1.32], ["Si", -6.78, -12.06, -1.36], ["Si", -6.73, -12.07, -4.02], ["Si", -4.05, -9.39, -1.34], ["Si", 1.37, -9.35, 3.91], ["Si", 3.99, -6.76, 4.04], ["Si", 4.06, -6.71, 1.34], ["Si", -3.97, -12.1, 1.36], ["Si", -1.27, -14.73, 4.02], ["Si", 4.06, -9.41, 6.75], ["Si", 4.07, -9.43, 4.04], ["Si", -4.02, -14.73, 4.08], ["Si", -4.08, -14.78, 1.34], ["Si", -1.27, -12.06, 3.93], ["Si", -9.39, -9.37, -4.0], ["Si", -6.74, -6.73, -1.3], ["Si", -6.74, -9.42, -1.31], ["Si", 4.06, -14.77, -9.41], ["Si", -4.05, -6.6, -1.42], ["Si", -1.24, -4.04, 1.36], ["Si", -1.41, -4.0, -1.3], ["Si", -9.4, -9.5, -1.31], ["Si", -4.02, -9.39, 1.34], ["Si", 6.81, -14.73, -6.72], ["Si", -1.38, -6.72, 1.31], ["Si", 9.44, -12.16, -6.8], ["Si", 1.38, -17.46, -9.37], ["Si", 4.08, -20.13, -6.64], ["Si", 6.77, -17.39, -4.08], ["Si", -1.39, -9.34, 4.0], ["Si", 9.45, -14.77, -4.16], ["Si", 1.39, -20.12, -6.67], ["Si", -6.69, -12.09, 1.38], ["Si", 4.05, -17.42, -6.65], ["Si", 6.86, -20.1, -4.08], ["Si", 4.05, -9.38, -9.38], ["Si", 9.47, -17.55, -4.07], ["Si", 12.09, -14.78, -1.38], ["Si", 12.13, -14.78, -4.02], ["Si", 4.09, -20.13, -3.94], ["Si", -1.26, -14.79, -12.06], ["Si", 1.27, -12.08, -9.39], ["Ni", 0.01, -16.14, -10.67], ["Ni", 2.63, -13.49, -10.64], ["Ni", 5.47, -10.68, -10.59], ["Ni", 0.03, -18.78, -8.02], ["Ni", 2.72, -16.11, -8.02], ["Ni", 5.38, -13.4, -8.06], ["Ni", 8.02, -10.66, -7.93], ["Ni", 2.71, -18.78, -5.32], ["Ni", 5.38, -16.03, -5.35], ["Ni", 8.01, -13.32, -5.32], ["Ni", 5.49, -18.71, -2.77], ["Ni", 8.14, -16.07, -2.75], ["Ni", 10.77, -13.41, -2.72], ["Ni", -2.65, -13.54, -10.83], ["Ni", -2.68, -16.05, -8.01], ["Ni", 0.07, -13.47, -7.95], ["Ni", 2.68, -10.73, -8.05], ["Ni", 5.35, -8.0, -8.02], ["Ni", 0.02, -16.09, -5.36], ["Ni", 2.74, -13.42, -5.35], ["Ni", 5.34, -10.69, -5.38], ["Ni", -0.06, -18.69, -2.77], ["Ni", 2.71, -16.1, -2.69], ["Ni", 5.39, -13.38, -2.68], ["Ni", 8.06, -10.71, -2.71], ["Ni", 5.48, -16.04, -0.15], ["Ni", 8.1, -13.39, -0.04], ["Ni", -5.47, -13.47, -7.93], ["Ni", -2.78, -10.66, -7.97], ["Ni", -2.68, -13.4, -5.36], ["Ni", 0.09, -10.82, -5.28], ["Ni", 2.65, -8.05, -5.35], ["Ni", -2.72, -16.07, -2.71], ["Ni", 0.01, -13.43, -2.69], ["Ni", 2.72, -10.73, -2.67], ["Ni", 5.39, -8.07, -2.69], ["Ni", 0.05, -16.01, -0.09], ["Ni", 2.7, -13.42, -0.02], ["Ni", 5.37, -10.73, -0.01], ["Ni", 5.3, -13.53, 2.56], ["Ni", 8.07, -10.73, 2.51], ["Ni", -5.34, -10.8, -5.31], ["Ni", -2.73, -8.09, -5.39], ["Ni", -5.36, -13.4, -2.69], ["Ni", -2.69, -10.73, -2.68], ["Ni", 0.01, -8.05, -2.71], ["Ni", 2.72, -5.42, -2.61], ["Ni", -2.79, -13.5, -0.08], ["Ni", 0.01, -10.73, -0.16], ["Ni", 2.76, -7.97, -0.06], ["Ni", -2.76, -16.01, 2.73], ["Ni", -0.05, -13.46, 2.59], ["Ni", 2.82, -10.78, 2.71], ["Ni", 5.37, -8.09, 2.68], ["Ni", 5.36, -10.69, 5.45], ["Ni", -8.0, -10.67, -2.74], ["Ni", -5.46, -8.11, -2.6], ["Ni", -2.52, -5.39, -2.65], ["Ni", -5.37, -10.75, 0.02], ["Ni", -2.72, -8.07, -0.02], ["Ni", -0.06, -5.44, -0.04], ["Ni", -5.37, -13.41, 2.73], ["Ni", -2.78, -10.68, 2.76], ["Ni", -0.14, -8.04, 2.64], ["Ni", 2.85, -5.38, 2.69], ["Ni", -2.64, -13.4, 5.38], ["Ni", -0.08, -10.6, 5.29], ["Ni", 2.77, -8.14, 5.42], ["Ni", -2.64, -16.11, -13.35], ["Cu", 1.3, -20.17, -1.38], ["Cu", -1.32, -12.06, -9.38], ["Cu", -1.2, -9.39, -6.71], ["Cu", 1.31, -4.05, -4.04], ["Cu", -1.34, -17.39, 1.34], ["Cu", -4.05, -6.71, -3.96], ["Cu", -1.43, -12.03, 1.28], ["Cu", 1.37, -9.39, 1.34], ["Cu", -4.04, -4.0, -1.31], ["Cu", 1.33, -12.09, 4.04], ["Cu", 1.33, -4.02, 1.35], ["Cu", 1.34, -6.74, 4.04]]}, "notes_on_the_results": {"doubts": ["In r²SCAN, PBEsol and LDA the cells differ so much that the value is over 15% unsure."]}, "run_times": ["relaxations with the learned potential PET-MAD, and not DFT, 4 runs (207 atoms): 34 to 50 s each on 4 vCPUs (AMD EPYC, Intel Xeon).", "PBEsol test for moments, in VASP, 4 runs (207 atoms): 1,670 to 1,985 s each on 32 vCPUs (AMD EPYC, Intel Xeon).", "PBEsol relaxation, in VASP, 4 runs (207 atoms): 783 to 1,975 s each on 32 vCPUs (AMD EPYC).", "r²SCAN single point with optical matrix elements, in VASP, 6 runs (207 atoms): 1,593 to 4,165 s each on 32 vCPUs (AMD EPYC).", "PBEsol single point with optical matrix elements, in VASP, 6 runs (207 atoms): 1,306 to 2,985 s each on 32 vCPUs (AMD EPYC, Intel Xeon).", "LDA single point with optical matrix elements, in VASP, 6 runs (207 atoms): 1,118 to 2,445 s each on 32 vCPUs (AMD EPYC)."]}